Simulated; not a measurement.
{"formula": "MnSe2", "space_group": "Pa-3", "property": "relaxed structure and ground state", "method": {"name": "revPBE+D3", "program": "dft", "in_general": "The crystal is relaxed with density functional theory in a plane-wave PAW code, using revPBE+D3, with spin. That is revPBE, a GGA functional, with the D3(BJ) correction for dispersion forces. DFT starts from a learned potential's guess (PET-MAD or PET-OMat) where that lies near the starting structure, and from the starting structure too where the guess goes far. A few collinear magnetic orders are tried wherever a moment survives, and the relaxation keeps the starting symmetry unless such an order lowers it. All this is at 0 K, for perfectly ordered crystals, without zero-point energy, spin–orbit coupling or a Hubbard U.", "caveats": ["The ground state's runs didn't search the filling of the open d or f shell, so a state of lower energy, perhaps with a gap, may have been missed."]}, "caution": "Some of these results are doubtful; see the notes after them.", "structure": {"cell": {"a": 6.062}, "sites": [["Mn", "4a", 0, 0, 0], ["Se", "8c", 0.3728, 0.3728, 0.3728]], "relaxed_in": "revPBE+D3", "starting_structure": "a measured one from the Crystallography Open Database", "before_relaxation": {"space_group": "Pa-3", "cell": {"a": 6.417}, "sites": [["Mn", "4a", 0, 0, 0], ["Se", "8c", 0.393, 0.393, 0.393]]}}, "values": {"volume_Å3_per_atom": 18.56, "density_g_per_cm3": 6.35, "formation_energy_eV_per_atom": -0.548, "band_gap_eV": 0.0, "magnetic_order": "antiferromagnetic", "net_spin_moment_μB_per_formula_unit": 0.0, "largest_atomic_spin_moment_μB": 2.86}, "measured": ["Measured at an unlisted temperature: a = 6.417 Å (Elliott, Journal of the American Chemical Society, 1937; COD 1010097). Cells that old were often given in kX units, and so may be 0.2% too short. The relaxed volume is 15.7% smaller. In the measured cell, the relaxed fractional coordinates put every atom within 0.23 Å of its measured place. One Se atom's nearest neighbours in the measured crystal include Se at 2.38 Å, and in the relaxed one those two lie 2.67 Å apart."], "notes_on_the_results": {"notes": ["Relaxed MnSe₂: space group Pa-3, 12 atoms in the primitive cell, 18.56 Å³ per atom, 6.35 g/cm³", "Neighbours: Mn has 6 Se at 2.51 Å [MnSe₆ octahedron, angles 85 to 95°]. Se has 3 Mn at 2.51 Å and 1 Se at 2.67 Å.", "DFT ends in this structure both from the starting structure and from a learned potential's guess.", "Formation energy: −0.548 eV per atom, from antiferromagnetic γ-Mn (space group I4/mmm, not its usual form) and trigonal Se (space group P3_121).", "D3's coefficients for Mn aren't steady in this crystal. As its lengths go from 85% to 102%, their change moves D3's energy by 281 meV per atom, by the program s-dftd3. In our tests of HSE06+D3, crystals in which it moved by over 8 meV per atom typically came out 2% larger in volume than in r²SCAN+rVV10, and others 3% smaller. So this cell and its energy may be false.", "Magnetism: antiferromagnetic, with no net moment. Spins are opposed in 2/3 of the Mn–Mn pairs at 4.29 Å and in 1/3 at 6.06 Å. The moments within atomic spheres, whose radii are about 0.4 of each atom's shortest bond and so grow with it, are Mn ±2.86, Se ±0.03 μB.", "This is the lowest state found from 18 collinear starts. On one structure close to the final one, rougher runs with fewer k-points give the states these energies in meV per Mn, by the share of Mn–Mn pairs that are opposed: this order (2/3 at 4.29 Å and 1/3 at 6.06 Å), −49; 2/3 at 4.29 Å and none at 6.06 Å, −39; parallel, 0; half at 4.29 Å and all at 6.06 Å, +2.1. With each relaxed and with the full k-points, this state lies 27 meV per Mn below parallel spins. The list leaves out further states, from +12.1 up.", "This order strains the crystal by up to 0.5% and shifts atoms by up to 0.05 Å, which is averaged out in the structure above. Before that averaging, Mn has 6 Se at 2.46 to 2.58 Å.", "Band gap (revPBE+D3): none, so it is a metal. The density of states at the Fermi level, averaged over about 0.1 eV, is 0.77 per eV per atom."], "on_the_method": {"caveats": ["D3's coefficients for Mn aren't steady in this crystal. As its lengths go from 85% to 102%, their change moves D3's energy by 281 meV per atom, by the program s-dftd3. In our tests of HSE06+D3, crystals in which it moved by over 8 meV per atom typically came out 2% larger in volume than in r²SCAN+rVV10, and others 3% smaller. So this cell and its energy may be false.", "D3's coefficients change steeply with this crystal's size, which may have given it a false cell, energy, modulus or magnetic order."]}}, "run_times": {"this_calculation": ["revPBE+D3 single point, 23 runs: from 5 s (12 atoms, 32 k-points, spin-polarised) to 37 s (24 atoms, 64 k-points, spin-polarised, light settings) on 4 vCPUs (AMD EPYC), summing to 6.7 min.", "revPBE+D3 single point, 17 runs (spin-polarised): from 4 s (24 atoms, 4×4×4 k-mesh, light settings) to 46 s (24 atoms, 128 k-points, light settings) on 16 vCPUs (AMD EPYC), summing to 5.2 min.", "revPBE+D3 relaxation, 11 runs (spin-polarised): from 7 s (12 atoms, 250 k-points, 6 steps) to 55 s (24 atoms, 100 k-points, 6 steps) on 16 vCPUs (AMD EPYC), summing to 5.5 min.", "revPBE+D3 relaxation (12 atoms, 54 k-points, spin-polarised, 8 steps): 18 s on 4 vCPUs (AMD EPYC).", "revPBE+D3 single point with band energies (24 atoms, 196 k-points, bands at 110 k-points, spin-polarised): 2.0 min on 16 vCPUs (AMD EPYC).", "s-dftd3, D3 dispersion energies at several volumes (12 atoms): 1 s on 4 vCPUs (AMD EPYC).", "Together these used 3.9 vCPU-hours."]}}